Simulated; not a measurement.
{"formula": "BaTiIrO6", "space_group": "P312", "property": "lattice thermal conductivity", "of": {"temperature_K": 600}, "method": {"name": "the phonons' Boltzmann equation with three-phonon, four-phonon and isotope scattering but none by spins, and wave-like tunnelling between branches, on forces from r²SCAN", "program": "The DFT code, phono3py 4.13 and FourPhonon 1.3, with our own scripts for the force constants", "known_error": "In our test of r²SCAN near 300 K on 7 crystals with such strongly damped phonons, it was typically a factor of 1.4 from the measured value, and mostly too low. None of those was a metal or a magnet, or held hydrogen."}, "notes": ["The crystal is taken as perfectly ordered, and any mixing of its elements on one kind of site, as in a solid solution, would usually lower the conductivity, and greatly if their masses differ widely.", "The conductivity is a mean over directions, for the perfect lattice as it is at 0 K, whether or not that survives to this temperature.", "The force constants were fitted to the forces in 78 randomly displaced supercells, with Born charges found by perturbation theory with PBEsol+U, on the crystal as relaxed in that, with a U of 2.5 eV on Ir.", "The strongest bonds set the cubic forces' share, which says little of a loosely held atom.", "The carriers' medians are weighted by the heat that each mode carries, and that of the free path needn't be the product of the other two. These medians follow whichever modes still carry the heat, so more scattering can raise them.", "Branches are counted from the lowest at each wavevector.", "The phonons' mesh has 1,089 wavevectors, and a listed mode's share of the heat is that of all its equivalent wavevectors together. The modes nearest Γ also stand for the longer waves that the mesh misses, so their shares, and those of the lowest frequencies, depend on the mesh. The four-phonon rates are sampled at random, so the lifetime and share of a mode that is scattered mostly that way can be far off.", "Tunnelling between branches is in the conductivity, and is left out of the shares of the heat and of the medians.", "The heat capacity and the diffusivity too are the vibrations' alone.", "Wavevectors q are in the reciprocal axes of the conventional cell.", "The values leave out spin–orbit coupling.", "The remaining notes are on the crystal's structure and ground state.", "With spin–orbit coupling a gap in r²SCAN is usually too narrow, so it needn't be nearer the real one than the gap without.", "The magnetic orders were compared without spin–orbit coupling, which is strong on Ir, and can change which is lowest.", "r²SCAN can choose the wrong magnetic order, or give one to a crystal that really has none."], "caution": "Some of these results are doubtful; see the notes after them.", "values": {"conductivity_W_per_m_K": 1.8, "conductivity_by_axis_W_per_m_K": {"a": 2.1, "b": 2.1, "c": 1.2}, "isotopically_pure_conductivity_W_per_m_K": 1.8, "conductivity_in_100_nm_grains_W_per_m_K": 1.6, "conductivity_by_axis_within_one_100_nm_grain_W_per_m_K": {"a": 1.9, "b": 1.9, "c": 1.0}, "frequency_below_which_heat_is_carried_in_100_nm_grains_cm-1": {"50%": 51, "90%": 153}, "percent_of_heat_by_the_lowest_three_branches_in_100_nm_grains": 73, "lattice_thermal_diffusivity_mm2_per_s": 0.7, "isochoric_heat_capacity_MJ_per_m3_K": 2.57, "heat_carriers": {"median_free_path_nm": 7.5, "median_speed_km_per_s": 2.5, "median_lifetime_ps": 3.2, "percent_of_heat_capacity_that_carries_half_the_heat": 1.4}, "frequency_below_which_heat_is_carried_cm-1": {"50%": 46, "90%": 143}, "percent_of_heat_by_frequency_cm-1": {"0 to 50": 54, "50 to 100": 29, "100 to 150": 8, "150 to 200": 2, "200 to 250": 1, "250 to 300": 1, "over 300": 4}, "percent_of_heat_by_branch": {"1": 28, "2": 25, "3": 24, "4": 4, "5": 2, "6": 4, "7 to 27": 13}, "modes_that_carry_the_most_heat": [{"branch": 3, "at": "q = (1/11, 0, 0)", "equivalent_wavevectors": 6, "frequency_cm-1": 38, "speed_km_per_s": 5.4, "lifetime_ps": 15, "percent_of_heat": 9.5}, {"branch": 2, "at": "q = (1/11, 0, 1/9)", "equivalent_wavevectors": 12, "frequency_cm-1": 24, "speed_km_per_s": 2.6, "lifetime_ps": 18, "percent_of_heat": 4.6}, {"branch": 3, "at": "q = (1/11, 0, 1/9)", "equivalent_wavevectors": 12, "frequency_cm-1": 45, "speed_km_per_s": 4.7, "lifetime_ps": 4.8, "percent_of_heat": 4.1}, {"branch": 1, "at": "q = (1/11, 0, 1/9)", "equivalent_wavevectors": 12, "frequency_cm-1": 22, "speed_km_per_s": 3.1, "lifetime_ps": 9.4, "percent_of_heat": 3.4}, {"branch": 3, "at": "q = (0, 0, 1/9)", "equivalent_wavevectors": 2, "frequency_cm-1": 28, "speed_km_per_s": 4.1, "lifetime_ps": 20, "percent_of_heat": 2.5}, {"branch": 2, "at": "q = (1/11, 0, 0)", "equivalent_wavevectors": 6, "frequency_cm-1": 21, "speed_km_per_s": 3.1, "lifetime_ps": 9.3, "percent_of_heat": 1.9}, {"branch": 2, "at": "q = (2/11, 0, 1/9)", "equivalent_wavevectors": 12, "frequency_cm-1": 41, "speed_km_per_s": 2.9, "lifetime_ps": 4.9, "percent_of_heat": 1.2}, {"branch": 2, "at": "q = (1/11, 1/11, 0)", "equivalent_wavevectors": 6, "frequency_cm-1": 32, "speed_km_per_s": 2.8, "lifetime_ps": 8.9, "percent_of_heat": 1.2}], "heat_capacity_weighted_anharmonic_linewidth_percent_of_frequency": 7.2, "cubic_forces_at_classical_thermal_displacements_percent_of_harmonic": 23, "four_phonon_percent_of_heat_carrying_phonons_scattering": 17, "tunnelling_percent_of_conductivity": 23}, "structure": {"cell": {"a": 5.192, "c": 5.76}, "sites": [["Ba", "1a", 0, 0, 0], ["Ti", "1d", "1/3", "2/3", 0.5], ["Ir", "1f", "2/3", "1/3", 0.5], ["O", "6l", 0.3868, 0.0052, 0.6881]], "relaxed_in": "r²SCAN", "starting_structure": "a calculated one from the Alexandria database"}, "ground_state": {"method": "r²SCAN", "program": "dft", "energy_above_hull_meV_per_atom": 35, "magnetic_order": "antiferromagnetic", "kind_of_order_is_decided_in_this_method": false}, "notes_on_the_results": {"notes": ["The forces are those of the antiferromagnetic state that was calculated, at 0 K. Its spins then have less symmetry than the crystal, so the fit averages the force constants over their domains, and misses the harmonic forces by 1.4%. Heat that the spins carry is left out, and so is their scattering of phonons. That scattering would lower the lattice's part, above all where the spins are disordered. In our test at 300 K, MnF₂, MnO and MnTe, and NiO and Fe₂O₃ with a U, came out at 0.7 to 1.4 times their measured conductivities, but Cr₂O₃ at 3.4 times.", "The conductivity would be 17% higher without four-phonon scattering, and unchanged in the relaxation-time approximation.", "Our own correction for the longest sound waves, which phono3py's mesh samples poorly, gives 9% of the conductivity.", "The grains' walls are taken to scatter every phonon. The conductivity in grains includes 0.42 W/(m K) of tunnelling, which was calculated again with the walls' scattering added to the modes' widths. The values by axis within one grain include tunnelling.", "Tunnelling isn't calculated again for the mean values without four-phonon scattering and with one isotope of each element, but is held at 0.42 W/(m K).", "By the fitted force constants, the lowest optical mode at Γ is 69 cm⁻¹, moving the atoms mostly along c, with 51% of its kinetic energy on Ti and 37% on Ir; and the lowest mode of the waves that double the cell, at L, is 26 cm⁻¹, moving the atoms mostly perpendicular to c, with 42% of its kinetic energy on Ba, 27% on Ir and 24% on O. Under 40 cm⁻¹ the fit can be off by tens of cm⁻¹, and can hide a weak instability. A mode can be low because its atoms are heavy, so these shares needn't show which atom is held most loosely. But a separate calculation by frozen waves gave 44 cm⁻¹ for the lowest optical mode at Γ. So at least one of the two calculations is off there, and the conductivity may be too.", "At 600 K its phonons are strongly damped. Heat then also shifts their frequencies, which is left out, and can change the value by a third or more.", "A separate calculation of its harmonic spectrum, by frozen waves, found no imaginary mode at its own wavevectors.", "The remaining notes are on the crystal's structure and ground state.", "The magnetic order is undecided, since the states that were compared may fill their orbitals differently.", "Without a U, the gap in r²SCAN of a compound with moments on an open d shell can be several times too narrow."]}, "run_times": {"this_property": ["Drawing of randomly displaced supercells: 2 s on 4 vCPUs (AMD EPYC).", "r²SCAN single point, 82 runs (spin-polarised): from 10 s (54 atoms, 8 k-points) to 74 s (90 atoms, 2×2×2 k-mesh) on 16 vCPUs (AMD EPYC), summing to 44 min.", "PBEsol+U single point (18 atoms, 36 k-points, spin-polarised): 19 s on 4 vCPUs (AMD EPYC).", "PBEsol+U single point, 2 runs (18 atoms, spin-polarised): 18 s (150 k-points) and 24 s (192 k-points) on 16 vCPUs (AMD EPYC).", "PBEsol+U relaxation (18 atoms, 72 k-points, spin-polarised, 6 steps): 21 s on 16 vCPUs (AMD EPYC).", "PBEsol+U single point with band energies, 3 runs (18 atoms, 150 k-points, spin-polarised): from 19 s (bands at 10 k-points) to 47 s (bands at 176 k-points) on 16 vCPUs (AMD EPYC), summing to 98 s.", "PBEsol+U DFPT permittivity and Born charges with their ground state (18 atoms, 150 k-points, further k-points of its own for the field's response, spin-polarised): 88 s on 16 vCPUs (AMD EPYC).", "phono3py and FourPhonon, phonon Boltzmann transport with three-phonon scattering and randomly sampled four-phonon processes, after a fit of force constants to given forces (9 atoms, 1,089 three-phonon q-points): 4.7 min on 16 vCPUs (Intel Xeon).", "Together these used 14 vCPU-hours."]}}